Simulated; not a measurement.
{"material": "amorphous Hf₀.₆In₀.₄O₁.₈ on GaN", "family": "amorphous insulators on GaN and silicon carbide", "design": {"channel": "GaN", "host": "Hf", "guest": "In", "share": 0.4, "nitrogen": 0}, "what": "one periodic stack of amorphous Hf₀.₆In₀.₄O₁.₈ and GaN(0001), with two interfaces", "formula": "Ga120Hf24In16H18N120O81", "method": "Quenched from the melt with the learned potential PET-MAD, and partly relaxed in r²SCAN with the channel's inner planes held. The barriers use this stack's line-up, HSE06 edges for the channel, and dielectric-dependent PBE0 edges for the vibrating glass. The channel is two mirrored halves, whose backs are capped with hydrogen and face each other across a gap.", "check_against_measurements": {"summary": "Barriers for holes were compared with 18 photoemission values from three groups, mostly of simple oxides on GaN. A change of insulator within one group's values was 0.63 eV off, against 1.03 eV for predicting no change, but among the metal oxides alone it was hardly better than predicting no change. Barriers for electrons failed the same check (1.6 eV off, no better than no change), and oxynitrides, the interface's own dipole and the other properties are unchecked.", "properties": {"barrier for holes": {"bar": "missed, with an error in a change of 0.63 eV, where 0.5 was allowed and predicting no change gives 1.03", "least_change_taken_as_resolved": "0.65 eV"}}, "failed": {"barrier for electrons": "an error in a change of 1.63 eV, against a bar of 0.50 and 1.60 for predicting no change"}}, "known_limit": "Against 12 measured cases on GaN and SiC, ten of this method's conduction edges were within about 0.8 eV, as often high as low. MgO's was about 3 eV too low, and that of an oxide of Al and Ti 1.5 eV too high. So a change in the barrier for electrons between insulators was no better than predicting none.", "caveats": ["By our own rule, a cell is partly crystallised if its cations' strongest Bragg peak is over half a perfect crystal's. Glassy ones have 0.15 to 0.4 of it, and some lie between.", "The hybrid's gaps of these glasses can miss those of real films by about 2 eV either way. Silica's is 9.9 eV against a measured 8.9 (Afanas'ev and Stesmans, 2000), and MgO's barriers on GaN are 2.3 eV for holes and 0.1 for electrons, against a measured 1.2 and 2.8 (Supardan and colleagues, 2019)."], "against_photoemission": "This very pair wasn't compared. In the check's HfO₂ on GaN, the barrier for holes is 0.31 eV above the median of 2 series of measurements (whose values span 1.3 eV). This design may miss by another amount.", "quench_ps": 13.8, "partly_crystallised": false, "strongest_bragg_peak_of_the_cations": 0.413, "barriers_ev": {"electrons": 0.124, "holes": 1.249}, "r2scan_gap_at_one_k_point_ev": 2.408, "largest_force_left_ev_angstrom": 0.061, "structure_from_learned_potential": {"lattice_angstrom": [[9.567, 5.524, 0.0], [-9.567, 5.524, 0.0], [0.0, 0.0, 46.658]], "sites_fractional": [["Ga", 0.9993, 0.4995, 0.6025], ["Ga", 0.165, 0.8314, 0.6011], ["Ga", 0.9988, 0.0003, 0.601], ["Ga", 0.1643, 0.3335, 0.6016], ["Ga", 0.3332, 0.6662, 0.6015], ["Ga", 0.3318, 0.1653, 0.6012], ["Ga", 0.4982, 0.4944, 0.6003], ["Ga", 0.6664, 0.8319, 0.6021], ["Ga", 0.4971, 0.9968, 0.6], ["Ga", 0.666, 0.3288, 0.5989], ["Ga", 0.8269, 0.6593, 0.6019], ["Ga", 0.8311, 0.1653, 0.6019], ["N", 0.1656, 0.6641, 0.5877], ["N", 0.3301, 0.9981, 0.5873], ["N", 0.1645, 0.1671, 0.5872], ["N", 0.332, 0.4981, 0.5881], ["N", 0.5007, 0.8313, 0.5874], ["N", 0.4986, 0.3295, 0.5866], ["N", 0.6647, 0.6647, 0.5877], ["N", 0.8311, 0.9988, 0.588], ["N", 0.6654, 0.1619, 0.5866], ["N", 0.8338, 0.4978, 0.5872], ["N", 0.9951, 0.8297, 0.5888], ["N", 0.9977, 0.3328, 0.5881], ["Ga", 0.1665, 0.666, 0.546], ["Ga", 0.3328, 0.9999, 0.5457], ["Ga", 0.1664, 0.167, 0.5457], ["Ga", 0.3329, 0.4997, 0.546], ["Ga", 0.5004, 0.8329, 0.5458], ["Ga", 0.4994, 0.3326, 0.5452], ["Ga", 0.6668, 0.6669, 0.5459], ["Ga", 0.8328, 0.9999, 0.546], ["Ga", 0.6668, 0.1658, 0.5453], ["Ga", 0.8342, 0.5002, 0.5456], ["Ga", 0.9992, 0.8328, 0.5463], ["Ga", 0.9996, 0.3334, 0.5461], ["N", 0.0, 0.5, 0.532], ["N", 0.1667, 0.8333, 0.532], ["N", 0.0, 0.0, 0.532], ["N", 0.1667, 0.3333, 0.532], ["N", 0.3333, 0.6667, 0.532], ["N", 0.3333, 0.1667, 0.532], ["N", 0.5, 0.5, 0.532], ["N", 0.6667, 0.8333, 0.532], ["N", 0.5, 0.0, 0.532], ["N", 0.6667, 0.3333, 0.532], ["N", 0.8333, 0.6667, 0.532], ["N", 0.8333, 0.1667, 0.532], ["Ga", 0.0, 0.5, 0.49], ["Ga", 0.1667, 0.8333, 0.49], ["Ga", 0.0, 0.0, 0.49], ["Ga", 0.1667, 0.3333, 0.49], ["Ga", 0.3333, 0.6667, 0.49], ["Ga", 0.3333, 0.1667, 0.49], ["Ga", 0.5, 0.5, 0.49], ["Ga", 0.6667, 0.8333, 0.49], ["Ga", 0.5, 0.0, 0.49], ["Ga", 0.6667, 0.3333, 0.49], ["Ga", 0.8333, 0.6667, 0.49], ["Ga", 0.8333, 0.1667, 0.49], ["N", 0.1667, 0.6667, 0.4763], ["N", 0.3333, 1.0, 0.4763], ["N", 0.1667, 0.1667, 0.4763], ["N", 0.3333, 0.5, 0.4763], ["N", 0.5, 0.8333, 0.4763], ["N", 0.5, 0.3333, 0.4763], ["N", 0.6667, 0.6667, 0.4763], ["N", 0.8333, 1.0, 0.4763], ["N", 0.6667, 0.1667, 0.4763], ["N", 0.8333, 0.5, 0.4763], ["N", 0.0, 0.8333, 0.4763], ["N", 1.0, 0.3333, 0.4763], ["Ga", 0.1667, 0.6667, 0.4344], ["Ga", 0.3333, 1.0, 0.4344], ["Ga", 0.1667, 0.1667, 0.4344], ["Ga", 0.3333, 0.5, 0.4344], ["Ga", 0.5, 0.8333, 0.4344], ["Ga", 0.5, 0.3333, 0.4344], ["Ga", 0.6667, 0.6667, 0.4344], ["Ga", 0.8333, 1.0, 0.4344], ["Ga", 0.6667, 0.1667, 0.4344], ["Ga", 0.8333, 0.5, 0.4344], ["Ga", 0.0, 0.8333, 0.4344], ["Ga", 1.0, 0.3333, 0.4344], ["N", 0.0, 0.5, 0.4206], ["N", 0.1667, 0.8333, 0.4206], ["N", 0.0, 0.0, 0.4206], ["N", 0.1667, 0.3333, 0.4206], ["N", 0.3333, 0.6667, 0.4206], ["N", 0.3333, 0.1667, 0.4206], ["N", 0.5, 0.5, 0.4206], ["N", 0.6667, 0.8333, 0.4206], ["N", 0.5, 0.0, 0.4206], ["N", 0.6667, 0.3333, 0.4206], ["N", 0.8333, 0.6667, 0.4206], ["N", 0.8333, 0.1667, 0.4206], ["Ga", 0.0, 0.5, 0.3787], ["Ga", 0.1667, 0.8333, 0.3787], ["Ga", 0.0, 0.0, 0.3787], ["Ga", 0.1667, 0.3333, 0.3787], ["Ga", 0.3333, 0.6667, 0.3787], ["Ga", 0.3333, 0.1667, 0.3787], ["Ga", 0.5, 0.5, 0.3787], ["Ga", 0.6667, 0.8333, 0.3787], ["Ga", 0.5, 0.0, 0.3787], ["Ga", 0.6667, 0.3333, 0.3787], ["Ga", 0.8333, 0.6667, 0.3787], ["Ga", 0.8333, 0.1667, 0.3787], ["N", 0.1667, 0.6667, 0.365], ["N", 0.3333, 1.0, 0.365], ["N", 0.1667, 0.1667, 0.365], ["N", 0.3333, 0.5, 0.365], ["N", 0.5, 0.8333, 0.365], ["N", 0.5, 0.3333, 0.365], ["N", 0.6667, 0.6667, 0.365], ["N", 0.8333, 1.0, 0.365], ["N", 0.6667, 0.1667, 0.365], ["N", 0.8333, 0.5, 0.365], ["N", 0.0, 0.8333, 0.365], ["N", 1.0, 0.3333, 0.365], ["H", 0.3333, 1.0, 0.3431], ["H", 0.1667, 0.1667, 0.3431], ["H", 0.3333, 0.5, 0.3431], ["H", 0.5, 0.8333, 0.3431], ["H", 0.6667, 0.6667, 0.3431], ["H", 0.6667, 0.1667, 0.3431], ["H", 0.8333, 0.5, 0.3431], ["H", 0.0, 0.8333, 0.3431], ["H", 1.0, 0.3333, 0.3431], ["Ga", 0.9973, 0.4997, 0.9975], ["Ga", 0.1675, 0.8355, 0.9995], ["Ga", 0.998, 0.9995, 0.0005], ["Ga", 0.1666, 0.3327, 0.9999], ["Ga", 0.3288, 0.6646, 0.0003], ["Ga", 0.3306, 0.1677, 0.0021], ["Ga", 0.4991, 0.5007, 0.9976], ["Ga", 0.6621, 0.8329, 0.0011], ["Ga", 0.4991, 0.0009, 0.0037], ["Ga", 0.6614, 0.3288, 0.9994], ["Ga", 0.8333, 0.6684, 0.0013], ["Ga", 0.8323, 0.1669, 0.9992], ["N", 0.1621, 0.6639, 0.0132], ["N", 0.3313, 0.0011, 0.0151], ["N", 0.1632, 0.166, 0.0145], ["N", 0.3342, 0.5001, 0.0132], ["N", 0.4953, 0.8305, 0.0147], ["N", 0.4997, 0.3369, 0.0135], ["N", 0.6638, 0.666, 0.0132], ["N", 0.8302, 0.9998, 0.0139], ["N", 0.6685, 0.1678, 0.0146], ["N", 0.8299, 0.4974, 0.0128], ["N", 0.9995, 0.8343, 0.0141], ["N", 0.9993, 0.3348, 0.0125], ["Ga", 0.1656, 0.6659, 0.0551], ["Ga", 0.3323, 0.9997, 0.0563], ["Ga", 0.166, 0.1667, 0.0559], ["Ga", 0.334, 0.5, 0.0551], ["Ga", 0.4993, 0.8323, 0.0562], ["Ga", 0.5007, 0.3347, 0.0554], ["Ga", 0.6658, 0.666, 0.0554], ["Ga", 0.8331, 0.0004, 0.0556], ["Ga", 0.6679, 0.1676, 0.056], ["Ga", 0.8333, 0.4992, 0.0549], ["Ga", 0.0004, 0.8338, 0.0556], ["Ga", 1.0, 0.334, 0.0548], ["N", 0.0, 0.5, 0.0694], ["N", 0.1667, 0.8333, 0.0694], ["N", 0.0, 0.0, 0.0694], ["N", 0.1667, 0.3333, 0.0694], ["N", 0.3333, 0.6667, 0.0694], ["N", 0.3333, 0.1667, 0.0694], ["N", 0.5, 0.5, 0.0694], ["N", 0.6667, 0.8333, 0.0694], ["N", 0.5, 0.0, 0.0694], ["N", 0.6667, 0.3333, 0.0694], ["N", 0.8333, 0.6667, 0.0694], ["N", 0.8333, 0.1667, 0.0694], ["Ga", 0.0, 0.5, 0.1113], ["Ga", 0.1667, 0.8333, 0.1113], ["Ga", 0.0, 0.0, 0.1113], ["Ga", 0.1667, 0.3333, 0.1113], ["Ga", 0.3333, 0.6667, 0.1113], ["Ga", 0.3333, 0.1667, 0.1113], ["Ga", 0.5, 0.5, 0.1113], ["Ga", 0.6667, 0.8333, 0.1113], ["Ga", 0.5, 0.0, 0.1113], ["Ga", 0.6667, 0.3333, 0.1113], ["Ga", 0.8333, 0.6667, 0.1113], ["Ga", 0.8333, 0.1667, 0.1113], ["N", 0.1667, 0.6667, 0.125], ["N", 0.3333, 1.0, 0.125], ["N", 0.1667, 0.1667, 0.125], ["N", 0.3333, 0.5, 0.125], ["N", 0.5, 0.8333, 0.125], ["N", 0.5, 0.3333, 0.125], ["N", 0.6667, 0.6667, 0.125], ["N", 0.8333, 1.0, 0.125], ["N", 0.6667, 0.1667, 0.125], ["N", 0.8333, 0.5, 0.125], ["N", 0.0, 0.8333, 0.125], ["N", 1.0, 0.3333, 0.125], ["Ga", 0.1667, 0.6667, 0.167], ["Ga", 0.3333, 1.0, 0.167], ["Ga", 0.1667, 0.1667, 0.167], ["Ga", 0.3333, 0.5, 0.167], ["Ga", 0.5, 0.8333, 0.167], ["Ga", 0.5, 0.3333, 0.167], ["Ga", 0.6667, 0.6667, 0.167], ["Ga", 0.8333, 1.0, 0.167], ["Ga", 0.6667, 0.1667, 0.167], ["Ga", 0.8333, 0.5, 0.167], ["Ga", 0.0, 0.8333, 0.167], ["Ga", 1.0, 0.3333, 0.167], ["N", 0.0, 0.5, 0.1807], ["N", 0.1667, 0.8333, 0.1807], ["N", 0.0, 0.0, 0.1807], ["N", 0.1667, 0.3333, 0.1807], ["N", 0.3333, 0.6667, 0.1807], ["N", 0.3333, 0.1667, 0.1807], ["N", 0.5, 0.5, 0.1807], ["N", 0.6667, 0.8333, 0.1807], ["N", 0.5, 0.0, 0.1807], ["N", 0.6667, 0.3333, 0.1807], ["N", 0.8333, 0.6667, 0.1807], ["N", 0.8333, 0.1667, 0.1807], ["Ga", 0.0, 0.5, 0.2227], ["Ga", 0.1667, 0.8333, 0.2227], ["Ga", 0.0, 0.0, 0.2227], ["Ga", 0.1667, 0.3333, 0.2227], ["Ga", 0.3333, 0.6667, 0.2227], ["Ga", 0.3333, 0.1667, 0.2227], ["Ga", 0.5, 0.5, 0.2227], ["Ga", 0.6667, 0.8333, 0.2227], ["Ga", 0.5, 0.0, 0.2227], ["Ga", 0.6667, 0.3333, 0.2227], ["Ga", 0.8333, 0.6667, 0.2227], ["Ga", 0.8333, 0.1667, 0.2227], ["N", 0.1667, 0.6667, 0.2364], ["N", 0.3333, 1.0, 0.2364], ["N", 0.1667, 0.1667, 0.2364], ["N", 0.3333, 0.5, 0.2364], ["N", 0.5, 0.8333, 0.2364], ["N", 0.5, 0.3333, 0.2364], ["N", 0.6667, 0.6667, 0.2364], ["N", 0.8333, 1.0, 0.2364], ["N", 0.6667, 0.1667, 0.2364], ["N", 0.8333, 0.5, 0.2364], ["N", 0.0, 0.8333, 0.2364], ["N", 1.0, 0.3333, 0.2364], ["H", 0.3333, 1.0, 0.2582], ["H", 0.1667, 0.1667, 0.2582], ["H", 0.3333, 0.5, 0.2582], ["H", 0.5, 0.8333, 0.2582], ["H", 0.6667, 0.6667, 0.2582], ["H", 0.6667, 0.1667, 0.2582], ["H", 0.8333, 0.5, 0.2582], ["H", 0.0, 0.8333, 0.2582], ["H", 1.0, 0.3333, 0.2582], ["In", 0.2271, 0.2752, 0.7359], ["Hf", 0.4581, 0.1575, 0.7251], ["Hf", 0.9393, 0.9101, 0.8791], ["O", 0.3329, 0.1744, 0.9628], ["O", 0.7667, 0.7996, 0.9112], ["Hf", 0.1634, 0.1762, 0.6619], ["In", 0.8781, 0.9609, 0.7679], ["O", 0.6161, 0.2629, 0.7959], ["Hf", 0.8248, 0.967, 0.6711], ["O", 0.797, 0.5423, 0.7886], ["O", 0.8069, 0.6165, 0.6411], ["O", 0.9309, 0.8568, 0.6856], ["O", 0.3906, 0.745, 0.7489], ["O", 0.8741, 0.1213, 0.7984], ["In", 0.6389, 0.089, 0.8804], ["O", 0.98, 0.5001, 0.957], ["O", 0.4388, 0.573, 0.8486], ["O", 0.8241, 0.1725, 0.6418], ["O", 0.5902, 0.5694, 0.6901], ["O", 0.6935, 0.8285, 0.7038], ["O", 0.1728, 0.8395, 0.961], ["In", 0.8187, 0.7028, 0.8147], ["O", 0.7873, 0.5394, 0.848], ["O", 0.4507, 0.6836, 0.9095], ["O", 0.0009, 0.498, 0.6429], ["O", 0.3169, 0.1807, 0.8122], ["O", 0.3069, 0.1703, 0.6395], ["O", 0.5119, 0.5191, 0.9565], ["O", 0.2109, 0.3413, 0.9029], ["O", 0.1472, 0.7822, 0.6965], ["O", 0.1599, 0.3121, 0.83], ["Hf", 0.9807, 0.3338, 0.6678], ["In", 0.496, 0.6515, 0.6638], ["O", 0.3484, 0.6788, 0.6408], ["In", 0.9884, 0.6695, 0.6646], ["O", 0.2458, 0.9954, 0.7466], ["In", 0.1668, 0.1688, 0.9355], ["Hf", 0.1885, 0.021, 0.7871], ["O", 0.6036, 0.894, 0.8602], ["Hf", 0.6597, 0.4053, 0.8778], ["O", 0.0644, 0.4841, 0.7048], ["In", 0.8104, 0.4065, 0.8186], ["O", 0.7307, 0.8223, 0.7983], ["O", 0.1466, 0.3319, 0.6422], ["O", 0.4508, 0.0026, 0.6961], ["Hf", 0.4711, 0.1426, 0.8273], ["O", 0.9351, 0.8445, 0.7406], ["Hf", 0.5979, 0.427, 0.7698], ["O", 0.1855, 0.3366, 0.9608], ["O", 0.653, 0.9825, 0.9158], ["O", 0.8249, 0.5585, 0.6976], ["Hf", 0.7438, 0.9596, 0.8275], ["O", 0.418, 0.0146, 0.8612], ["O", 0.9032, 0.0598, 0.8559], ["Hf", 0.2523, 0.5611, 0.7239], ["Hf", 0.8192, 0.997, 0.9379], ["Hf", 0.049, 0.3147, 0.7932], ["O", 0.1922, 0.4314, 0.7597], ["Hf", 0.761, 0.6971, 0.7148], ["O", 0.6547, 0.3118, 0.638], ["Hf", 0.4748, 0.8428, 0.9374], ["O", 0.4104, 0.2838, 0.7482], ["O", 0.864, 0.2592, 0.8954], ["O", 0.1205, 0.9818, 0.86], ["O", 0.6824, 0.0235, 0.6857], ["O", 0.7225, 0.9887, 0.7483], ["Hf", 0.1006, 0.9173, 0.714], ["Hf", 0.5721, 0.7037, 0.875], ["Hf", 0.2477, 0.9564, 0.8865], ["O", 0.9936, 0.4135, 0.8192], ["O", 0.9832, 0.0674, 0.9077], ["In", 0.8133, 0.3286, 0.934], ["O", 0.3225, 0.9581, 0.803], ["In", 0.0353, 0.2549, 0.8754], ["O", 0.8349, 0.6771, 0.9616], ["O", 0.1594, 0.817, 0.6403], ["O", 0.675, 0.2473, 0.8501], ["In", 0.0095, 0.6909, 0.9386], ["O", 0.595, 0.0039, 0.8075], ["O", 0.6362, 0.2926, 0.9604], ["O", 0.9018, 0.3282, 0.762], ["O", 0.0026, 0.8843, 0.8001], ["O", 0.0463, 0.8108, 0.9015], ["O", 0.4929, 0.9991, 0.9644], ["O", 0.4886, 0.9977, 0.6393], ["O", 0.5855, 0.5319, 0.8927], ["In", 0.8613, 0.4131, 0.7251], ["O", 0.9891, 0.0168, 0.9614], ["In", 0.4235, 0.8751, 0.7817], ["O", 0.6539, 0.8465, 0.9613], ["Hf", 0.5616, 0.9054, 0.7189], ["O", 0.9877, 0.1629, 0.6859], ["O", 0.7719, 0.7876, 0.8523], ["Hf", 0.6864, 0.6102, 0.9313], ["O", 0.5071, 0.489, 0.6397], ["O", 0.4872, 0.4573, 0.799], ["O", 0.2982, 0.1177, 0.9106], ["O", 0.0953, 0.1378, 0.7677], ["O", 0.3382, 0.6673, 0.9605], ["Hf", 0.3684, 0.3814, 0.8322], ["Hf", 0.4557, 0.1281, 0.9388], ["O", 0.5993, 0.2297, 0.9065], ["In", 0.3211, 0.499, 0.9339], ["O", 0.9974, 0.0249, 0.6406], ["Hf", 0.6416, 0.4553, 0.6647], ["O", 0.5409, 0.2667, 0.6875], ["O", 0.2831, 0.4236, 0.7041], ["O", 0.4033, 0.7243, 0.6957], ["O", 0.3775, 0.9282, 0.9159], ["O", 0.8333, 0.1664, 0.959], ["O", 0.7879, 0.5093, 0.9151], ["O", 0.6785, 0.8286, 0.6422], ["O", 0.8052, 0.2978, 0.6875], ["O", 0.6526, 0.311, 0.7402], ["Hf", 0.6218, 0.1508, 0.6665], ["O", 0.6572, 0.5997, 0.7485], ["In", 0.3259, 0.8337, 0.6654], ["In", 0.7107, 0.1518, 0.7719], ["O", 0.4758, 0.3063, 0.8544], ["O", 0.5188, 0.0361, 0.7484], ["O", 0.2142, 0.1219, 0.7014]]}, "structure_after_r2scan": {"lattice_angstrom": [[9.567, 5.524, 0.0], [-9.567, 5.524, 0.0], [0.0, 0.0, 46.658]], "sites_fractional": [["Ga", 0.0009, 0.5002, 0.6022], ["Ga", 0.1668, 0.8323, 0.6012], ["Ga", 0.9996, 0.0008, 0.601], ["Ga", 0.1659, 0.334, 0.6015], ["Ga", 0.3342, 0.6669, 0.6015], ["Ga", 0.333, 0.1653, 0.601], ["Ga", 0.4996, 0.4947, 0.6003], ["Ga", 0.6681, 0.833, 0.6023], ["Ga", 0.4989, 0.9976, 0.6], ["Ga", 0.6672, 0.3294, 0.5988], ["Ga", 0.829, 0.6603, 0.6019], ["Ga", 0.8327, 0.1665, 0.6018], ["N", 0.1669, 0.6651, 0.5877], ["N", 0.3318, 0.9984, 0.5872], ["N", 0.1656, 0.1675, 0.5872], ["N", 0.3335, 0.4989, 0.5882], ["N", 0.5021, 0.8319, 0.5875], ["N", 0.4998, 0.33, 0.5866], ["N", 0.6662, 0.6656, 0.5879], ["N", 0.8324, 0.9998, 0.588], ["N", 0.6668, 0.1627, 0.5867], ["N", 0.835, 0.4984, 0.5872], ["N", 0.9969, 0.8307, 0.5889], ["N", 0.9995, 0.3335, 0.5881], ["Ga", 0.1666, 0.6662, 0.5459], ["Ga", 0.3331, 1.0, 0.5456], ["Ga", 0.1665, 0.1671, 0.5457], ["Ga", 0.3331, 0.4999, 0.546], ["Ga", 0.5006, 0.8331, 0.5458], ["Ga", 0.4996, 0.3327, 0.5453], ["Ga", 0.667, 0.667, 0.546], ["Ga", 0.8329, 0.0, 0.5461], ["Ga", 0.6669, 0.1658, 0.5453], ["Ga", 0.8343, 0.5003, 0.5456], ["Ga", 0.9994, 0.8329, 0.5463], ["Ga", 0.9999, 0.3335, 0.5461], ["N", 0.0, 0.5, 0.532], ["N", 0.1667, 0.8333, 0.532], ["N", 0.0, 0.0, 0.532], ["N", 0.1667, 0.3333, 0.532], ["N", 0.3333, 0.6667, 0.532], ["N", 0.3333, 0.1667, 0.532], ["N", 0.5, 0.5, 0.532], ["N", 0.6667, 0.8333, 0.532], ["N", 0.5, 0.0, 0.532], ["N", 0.6667, 0.3333, 0.532], ["N", 0.8333, 0.6667, 0.532], ["N", 0.8333, 0.1667, 0.532], ["Ga", 0.0, 0.5, 0.49], ["Ga", 0.1667, 0.8333, 0.49], ["Ga", 0.0, 0.0, 0.49], ["Ga", 0.1667, 0.3333, 0.49], ["Ga", 0.3333, 0.6667, 0.49], ["Ga", 0.3333, 0.1667, 0.49], ["Ga", 0.5, 0.5, 0.49], ["Ga", 0.6667, 0.8333, 0.49], ["Ga", 0.5, 0.0, 0.49], ["Ga", 0.6667, 0.3333, 0.49], ["Ga", 0.8333, 0.6667, 0.49], ["Ga", 0.8333, 0.1667, 0.49], ["N", 0.1667, 0.6667, 0.4763], ["N", 0.3333, 1.0, 0.4763], ["N", 0.1667, 0.1667, 0.4763], ["N", 0.3333, 0.5, 0.4763], ["N", 0.5, 0.8333, 0.4763], ["N", 0.5, 0.3333, 0.4763], ["N", 0.6667, 0.6667, 0.4763], ["N", 0.8333, 1.0, 0.4763], ["N", 0.6667, 0.1667, 0.4763], ["N", 0.8333, 0.5, 0.4763], ["N", 0.0, 0.8333, 0.4763], ["N", 1.0, 0.3333, 0.4763], ["Ga", 0.1667, 0.6667, 0.4344], ["Ga", 0.3333, 1.0, 0.4344], ["Ga", 0.1667, 0.1667, 0.4344], ["Ga", 0.3333, 0.5, 0.4344], ["Ga", 0.5, 0.8333, 0.4344], ["Ga", 0.5, 0.3333, 0.4344], ["Ga", 0.6667, 0.6667, 0.4344], ["Ga", 0.8333, 1.0, 0.4344], ["Ga", 0.6667, 0.1667, 0.4344], ["Ga", 0.8333, 0.5, 0.4344], ["Ga", 0.0, 0.8333, 0.4344], ["Ga", 1.0, 0.3333, 0.4344], ["N", 0.0, 0.5, 0.4206], ["N", 0.1667, 0.8333, 0.4206], ["N", 0.0, 0.0, 0.4206], ["N", 0.1667, 0.3333, 0.4206], ["N", 0.3333, 0.6667, 0.4206], ["N", 0.3333, 0.1667, 0.4206], ["N", 0.5, 0.5, 0.4206], ["N", 0.6667, 0.8333, 0.4206], ["N", 0.5, 0.0, 0.4206], ["N", 0.6667, 0.3333, 0.4206], ["N", 0.8333, 0.6667, 0.4206], ["N", 0.8333, 0.1667, 0.4206], ["Ga", 0.0, 0.5, 0.3787], ["Ga", 0.1667, 0.8333, 0.3787], ["Ga", 0.0, 0.0, 0.3787], ["Ga", 0.1667, 0.3333, 0.3787], ["Ga", 0.3333, 0.6667, 0.3787], ["Ga", 0.3333, 0.1667, 0.3787], ["Ga", 0.5, 0.5, 0.3787], ["Ga", 0.6667, 0.8333, 0.3787], ["Ga", 0.5, 0.0, 0.3787], ["Ga", 0.6667, 0.3333, 0.3787], ["Ga", 0.8333, 0.6667, 0.3787], ["Ga", 0.8333, 0.1667, 0.3787], ["N", 0.1667, 0.6667, 0.365], ["N", 0.3333, 1.0, 0.365], ["N", 0.1667, 0.1667, 0.365], ["N", 0.3333, 0.5, 0.365], ["N", 0.5, 0.8333, 0.365], ["N", 0.5, 0.3333, 0.365], ["N", 0.6667, 0.6667, 0.365], ["N", 0.8333, 1.0, 0.365], ["N", 0.6667, 0.1667, 0.365], ["N", 0.8333, 0.5, 0.365], ["N", 0.0, 0.8333, 0.365], ["N", 1.0, 0.3333, 0.365], ["H", 0.3333, 1.0, 0.3431], ["H", 0.1667, 0.1667, 0.3431], ["H", 0.3333, 0.5, 0.3431], ["H", 0.5, 0.8333, 0.3431], ["H", 0.6667, 0.6667, 0.3431], ["H", 0.6667, 0.1667, 0.3431], ["H", 0.8333, 0.5, 0.3431], ["H", 0.0, 0.8333, 0.3431], ["H", 1.0, 0.3333, 0.3431], ["Ga", 0.0, 0.5018, 0.9977], ["Ga", 0.1697, 0.8369, 0.9992], ["Ga", 0.0014, 0.0016, 0.0006], ["Ga", 0.1696, 0.3349, 0.9999], ["Ga", 0.3316, 0.6669, 0.0001], ["Ga", 0.3334, 0.1692, 0.0021], ["Ga", 0.5018, 0.5028, 0.998], ["Ga", 0.6655, 0.835, 0.001], ["Ga", 0.5017, 0.0028, 0.0038], ["Ga", 0.6644, 0.3313, 0.9996], ["Ga", 0.8359, 0.6704, 0.0015], ["Ga", 0.835, 0.169, 0.9993], ["N", 0.165, 0.6659, 0.0131], ["N", 0.3338, 0.0024, 0.0149], ["N", 0.1665, 0.1683, 0.0145], ["N", 0.3368, 0.5024, 0.0132], ["N", 0.4984, 0.8325, 0.0145], ["N", 0.5021, 0.3386, 0.0135], ["N", 0.6664, 0.668, 0.0133], ["N", 0.8332, 0.0019, 0.0138], ["N", 0.6711, 0.1698, 0.0146], ["N", 0.8327, 0.4996, 0.0128], ["N", 0.0023, 0.8362, 0.0142], ["N", 0.0021, 0.3367, 0.0125], ["Ga", 0.166, 0.6662, 0.055], ["Ga", 0.3324, 0.9998, 0.0562], ["Ga", 0.1663, 0.1669, 0.0559], ["Ga", 0.3343, 0.5003, 0.0552], ["Ga", 0.4995, 0.8325, 0.0561], ["Ga", 0.5009, 0.3349, 0.0554], ["Ga", 0.6661, 0.6663, 0.0554], ["Ga", 0.8334, 0.0007, 0.0555], ["Ga", 0.6682, 0.1678, 0.056], ["Ga", 0.8336, 0.4995, 0.055], ["Ga", 0.0008, 0.8341, 0.0557], ["Ga", 0.0003, 0.3342, 0.0548], ["N", 0.0, 0.5, 0.0694], ["N", 0.1667, 0.8333, 0.0694], ["N", 0.0, 0.0, 0.0694], ["N", 0.1667, 0.3333, 0.0694], ["N", 0.3333, 0.6667, 0.0694], ["N", 0.3333, 0.1667, 0.0694], ["N", 0.5, 0.5, 0.0694], ["N", 0.6667, 0.8333, 0.0694], ["N", 0.5, 0.0, 0.0694], ["N", 0.6667, 0.3333, 0.0694], ["N", 0.8333, 0.6667, 0.0694], ["N", 0.8333, 0.1667, 0.0694], ["Ga", 0.0, 0.5, 0.1113], ["Ga", 0.1667, 0.8333, 0.1113], ["Ga", 0.0, 0.0, 0.1113], ["Ga", 0.1667, 0.3333, 0.1113], ["Ga", 0.3333, 0.6667, 0.1113], ["Ga", 0.3333, 0.1667, 0.1113], ["Ga", 0.5, 0.5, 0.1113], ["Ga", 0.6667, 0.8333, 0.1113], ["Ga", 0.5, 0.0, 0.1113], ["Ga", 0.6667, 0.3333, 0.1113], ["Ga", 0.8333, 0.6667, 0.1113], ["Ga", 0.8333, 0.1667, 0.1113], ["N", 0.1667, 0.6667, 0.125], ["N", 0.3333, 1.0, 0.125], ["N", 0.1667, 0.1667, 0.125], ["N", 0.3333, 0.5, 0.125], ["N", 0.5, 0.8333, 0.125], ["N", 0.5, 0.3333, 0.125], ["N", 0.6667, 0.6667, 0.125], ["N", 0.8333, 1.0, 0.125], ["N", 0.6667, 0.1667, 0.125], ["N", 0.8333, 0.5, 0.125], ["N", 0.0, 0.8333, 0.125], ["N", 1.0, 0.3333, 0.125], ["Ga", 0.1667, 0.6667, 0.167], ["Ga", 0.3333, 1.0, 0.167], ["Ga", 0.1667, 0.1667, 0.167], ["Ga", 0.3333, 0.5, 0.167], ["Ga", 0.5, 0.8333, 0.167], ["Ga", 0.5, 0.3333, 0.167], ["Ga", 0.6667, 0.6667, 0.167], ["Ga", 0.8333, 1.0, 0.167], ["Ga", 0.6667, 0.1667, 0.167], ["Ga", 0.8333, 0.5, 0.167], ["Ga", 0.0, 0.8333, 0.167], ["Ga", 1.0, 0.3333, 0.167], ["N", 0.0, 0.5, 0.1807], ["N", 0.1667, 0.8333, 0.1807], ["N", 0.0, 0.0, 0.1807], ["N", 0.1667, 0.3333, 0.1807], ["N", 0.3333, 0.6667, 0.1807], ["N", 0.3333, 0.1667, 0.1807], ["N", 0.5, 0.5, 0.1807], ["N", 0.6667, 0.8333, 0.1807], ["N", 0.5, 0.0, 0.1807], ["N", 0.6667, 0.3333, 0.1807], ["N", 0.8333, 0.6667, 0.1807], ["N", 0.8333, 0.1667, 0.1807], ["Ga", 0.0, 0.5, 0.2227], ["Ga", 0.1667, 0.8333, 0.2227], ["Ga", 0.0, 0.0, 0.2227], ["Ga", 0.1667, 0.3333, 0.2227], ["Ga", 0.3333, 0.6667, 0.2227], ["Ga", 0.3333, 0.1667, 0.2227], ["Ga", 0.5, 0.5, 0.2227], ["Ga", 0.6667, 0.8333, 0.2227], ["Ga", 0.5, 0.0, 0.2227], ["Ga", 0.6667, 0.3333, 0.2227], ["Ga", 0.8333, 0.6667, 0.2227], ["Ga", 0.8333, 0.1667, 0.2227], ["N", 0.1667, 0.6667, 0.2364], ["N", 0.3333, 1.0, 0.2364], ["N", 0.1667, 0.1667, 0.2364], ["N", 0.3333, 0.5, 0.2364], ["N", 0.5, 0.8333, 0.2364], ["N", 0.5, 0.3333, 0.2364], ["N", 0.6667, 0.6667, 0.2364], ["N", 0.8333, 1.0, 0.2364], ["N", 0.6667, 0.1667, 0.2364], ["N", 0.8333, 0.5, 0.2364], ["N", 0.0, 0.8333, 0.2364], ["N", 1.0, 0.3333, 0.2364], ["H", 0.3333, 1.0, 0.2582], ["H", 0.1667, 0.1667, 0.2582], ["H", 0.3333, 0.5, 0.2582], ["H", 0.5, 0.8333, 0.2582], ["H", 0.6667, 0.6667, 0.2582], ["H", 0.6667, 0.1667, 0.2582], ["H", 0.8333, 0.5, 0.2582], ["H", 0.0, 0.8333, 0.2582], ["H", 1.0, 0.3333, 0.2582], ["In", 0.2332, 0.2795, 0.7352], ["Hf", 0.465, 0.1615, 0.7254], ["Hf", 0.9502, 0.9162, 0.879], ["O", 0.3387, 0.1741, 0.9628], ["O", 0.776, 0.8061, 0.9111], ["Hf", 0.1672, 0.1753, 0.6617], ["In", 0.8872, 0.9663, 0.7675], ["O", 0.6246, 0.2688, 0.7961], ["Hf", 0.8299, 0.9698, 0.6715], ["O", 0.8021, 0.5467, 0.789], ["O", 0.8135, 0.6193, 0.6412], ["O", 0.9401, 0.8618, 0.6859], ["O", 0.3968, 0.7494, 0.749], ["O", 0.8841, 0.1306, 0.7988], ["In", 0.6495, 0.0952, 0.8802], ["O", 0.9846, 0.5026, 0.9572], ["O", 0.4499, 0.5797, 0.8489], ["O", 0.8287, 0.1757, 0.6418], ["O", 0.6017, 0.5788, 0.6893], ["O", 0.7045, 0.836, 0.7051], ["O", 0.174, 0.8404, 0.9608], ["In", 0.8299, 0.7096, 0.8149], ["O", 0.8015, 0.5468, 0.8487], ["O", 0.4628, 0.6881, 0.9098], ["O", 0.0052, 0.4989, 0.6426], ["O", 0.3249, 0.1887, 0.8125], ["O", 0.3093, 0.1681, 0.6394], ["O", 0.5178, 0.523, 0.9568], ["O", 0.2187, 0.347, 0.9029], ["O", 0.1545, 0.7837, 0.6969], ["O", 0.1688, 0.3218, 0.8294], ["Hf", 0.9877, 0.3368, 0.6677], ["In", 0.4989, 0.6524, 0.6634], ["O", 0.351, 0.6806, 0.6408], ["In", 0.9956, 0.671, 0.6648], ["O", 0.2535, 0.9982, 0.7468], ["In", 0.1754, 0.1727, 0.9355], ["Hf", 0.1979, 0.0295, 0.7872], ["O", 0.6146, 0.9009, 0.8601], ["Hf", 0.671, 0.4135, 0.8781], ["O", 0.0715, 0.4865, 0.7044], ["In", 0.8201, 0.4132, 0.8189], ["O", 0.7426, 0.8293, 0.7983], ["O", 0.1509, 0.3314, 0.6421], ["O", 0.4568, 0.0067, 0.6962], ["Hf", 0.4798, 0.1509, 0.8275], ["O", 0.9437, 0.8451, 0.7411], ["Hf", 0.6035, 0.4313, 0.7701], ["O", 0.1938, 0.3396, 0.9609], ["O", 0.6619, 0.9877, 0.9157], ["O", 0.8327, 0.5627, 0.6978], ["Hf", 0.7536, 0.9667, 0.8271], ["O", 0.4284, 0.024, 0.8614], ["O", 0.9128, 0.0657, 0.8557], ["Hf", 0.2599, 0.5672, 0.7237], ["Hf", 0.8274, 0.0004, 0.9379], ["Hf", 0.0583, 0.3237, 0.7926], ["O", 0.2009, 0.4364, 0.7592], ["Hf", 0.7692, 0.7016, 0.7149], ["O", 0.6588, 0.3144, 0.6379], ["Hf", 0.4836, 0.8474, 0.9374], ["O", 0.4145, 0.2855, 0.7487], ["O", 0.8746, 0.2668, 0.8953], ["O", 0.1323, 0.9923, 0.8602], ["O", 0.6885, 0.0271, 0.6859], ["O", 0.7314, 0.9954, 0.7487], ["Hf", 0.1087, 0.9195, 0.7144], ["Hf", 0.5833, 0.7108, 0.875], ["Hf", 0.2567, 0.9614, 0.8864], ["O", 0.0089, 0.4323, 0.817], ["O", 0.9925, 0.0724, 0.9077], ["In", 0.8207, 0.3324, 0.9341], ["O", 0.333, 0.9682, 0.8031], ["In", 0.044, 0.2593, 0.8756], ["O", 0.8393, 0.6819, 0.9618], ["O", 0.1652, 0.8201, 0.6405], ["O", 0.6861, 0.2543, 0.8501], ["In", 0.0115, 0.692, 0.9382], ["O", 0.6042, 0.0093, 0.8074], ["O", 0.6423, 0.2964, 0.9605], ["O", 0.9101, 0.3311, 0.761], ["O", 0.0145, 0.8892, 0.8004], ["O", 0.054, 0.8155, 0.9011], ["O", 0.5001, 0.0025, 0.9644], ["O", 0.4956, 0.0002, 0.6393], ["O", 0.5964, 0.5385, 0.8929], ["In", 0.8668, 0.4163, 0.7248], ["O", 0.9956, 0.0198, 0.9615], ["In", 0.4305, 0.882, 0.7817], ["O", 0.6613, 0.8486, 0.9611], ["Hf", 0.5697, 0.9094, 0.7192], ["O", 0.9936, 0.1657, 0.686], ["O", 0.7819, 0.793, 0.8524], ["Hf", 0.6918, 0.617, 0.9317], ["O", 0.5103, 0.4888, 0.6398], ["O", 0.4937, 0.4657, 0.7988], ["O", 0.3079, 0.1232, 0.9103], ["O", 0.1029, 0.1421, 0.7672], ["O", 0.3448, 0.6718, 0.9603], ["Hf", 0.3769, 0.3884, 0.832], ["Hf", 0.4648, 0.1325, 0.9389], ["O", 0.6093, 0.2358, 0.9064], ["In", 0.3286, 0.5033, 0.9341], ["O", 0.9997, 0.0258, 0.6405], ["Hf", 0.648, 0.4585, 0.6647], ["O", 0.5487, 0.2716, 0.6879], ["O", 0.2947, 0.4326, 0.7038], ["O", 0.4133, 0.7297, 0.6956], ["O", 0.3868, 0.9326, 0.9156], ["O", 0.8383, 0.1689, 0.959], ["O", 0.7973, 0.5167, 0.9157], ["O", 0.6827, 0.8318, 0.6425], ["O", 0.8116, 0.3015, 0.6872], ["O", 0.6593, 0.3148, 0.7406], ["Hf", 0.628, 0.1547, 0.6666], ["O", 0.6636, 0.6014, 0.7481], ["In", 0.333, 0.838, 0.6656], ["In", 0.7191, 0.1582, 0.7722], ["O", 0.4894, 0.318, 0.854], ["O", 0.5273, 0.0406, 0.7485], ["O", 0.2195, 0.124, 0.7014]]}, "definitions": "The barrier for holes is the channel's valence edge less the insulator's, and that for electrons is the insulator's conduction edge less the channel's. By our own rule, the glass's valence edge passes over one filled level for every 20 anions, which in oxides usually puts it 0.2 to 0.7 eV under the highest, and with nitrogen can put it further. Its conduction edge passes over up to as many empty levels that are spread over fewer than ten atoms.", "run_times": ["r²SCAN and HSE06 on the channel's crystal (4 atoms): 11 s on 16 vCPUs (Intel Xeon).", "melt, quench and vibrations of the glass with PET-MAD, 6 runs (112 atoms): 2,584 to 2,791 s each on 4 vCPUs (AMD EPYC).", "r²SCAN relaxation of the glass in the DFT code, 6 runs (112 atoms): 167 to 700 s each on 16 vCPUs (AMD EPYC, Intel Xeon).", "levels of the glass in the DFT code, once with HSE06 and twice with dielectric-dependent PBE0, 6 runs (112 atoms): 450 to 1,529 s each on 16 vCPUs (AMD EPYC, Intel Xeon).", "melt and quench of the insulator on the channel with PET-MAD, 10 runs (289 atoms): 1,166 to 2,206 s each on 16 vCPUs (AMD EPYC).", "r²SCAN relaxation of the stack in the DFT code, 10 runs (379 atoms): 403 to 1,829 s each on 16 vCPUs (AMD EPYC, Intel Xeon)."]}